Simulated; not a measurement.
{"material": "amorphous Hf₀.₈Si₀.₂O₂ on 4H-SiC", "family": "amorphous insulators on GaN and silicon carbide", "design": {"channel": "4H-SiC", "host": "Hf", "guest": "Si", "share": 0.2, "nitrogen": 0}, "what": "one cell of amorphous Hf₀.₈Si₀.₂O₂", "formula": "Hf28O70Si7", "method": "Quenched from the melt with the learned potential PET-MAD, which also gave the vibrations, and relaxed with its cell in r²SCAN (our DFT code). The gap with vibrations is from one snapshot, so its difference from the gap at rest is noisy. A gap is at Γ. It passes over one filled level for every 20 anions, and up to as many empty ones that are spread over fewer than ten atoms. The optical permittivity is from r²SCAN in VASP.", "check_against_measurements": {"summary": "Barriers for holes were compared with 18 photoemission values from three groups, mostly of simple oxides on GaN. A change of insulator within one group's values was 0.63 eV off, against 1.03 eV for predicting no change, but among the metal oxides alone it was hardly better than predicting no change. Barriers for electrons failed the same check (1.6 eV off, no better than no change), and oxynitrides, the interface's own dipole and the other properties are unchecked.", "properties": {"barrier for holes": {"bar": "missed, with an error in a change of 0.63 eV, where 0.5 was allowed and predicting no change gives 1.03", "least_change_taken_as_resolved": "0.65 eV"}}, "failed": {"barrier for electrons": "an error in a change of 1.63 eV, against a bar of 0.50 and 1.60 for predicting no change"}}, "known_limit": "Against 12 measured cases on GaN and SiC, ten of this method's conduction edges were within about 0.8 eV, as often high as low. MgO's was about 3 eV too low, and that of an oxide of Al and Ti 1.5 eV too high. So a change in the barrier for electrons between insulators was no better than predicting none.", "caveats": ["By our own rule, a cell is partly crystallised if its cations' strongest Bragg peak is over half a perfect crystal's. Glassy ones have 0.15 to 0.4 of it, and some lie between.", "The hybrid's gaps of these glasses can miss those of real films by about 2 eV either way. Silica's is 9.9 eV against a measured 8.9 (Afanas'ev and Stesmans, 2000), and MgO's barriers on GaN are 2.3 eV for holes and 0.1 for electrons, against a measured 1.2 and 2.8 (Supardan and colleagues, 2019)."], "quench_ps": 13.8, "partly_crystallised": false, "density_g_cm3": 7.441, "optical_permittivity_zz": 3.623, "gap_ev": {"r2scan": 4.862, "hse06": 5.953, "dielectric_dependent_pbe0": 6.958, "dielectric_dependent_pbe0_with_vibrations": 6.646}, "cations": {"Hf": {"anions_around": 6.071, "median_bond_angstrom": 2.095}, "Si": {"anions_around": 4.0, "median_bond_angstrom": 1.623}}, "largest_force_left_ev_angstrom": 0.027, "structure_from_learned_potential": {"lattice_angstrom": [[11.261, 0.0, 0.0], [0.0, 11.261, 0.0], [0.0, 0.0, 11.261]], "sites_fractional": [["O", 0.5769, 0.0116, 0.849], ["O", 0.533, 0.0012, 0.2689], ["O", 0.9693, 0.2355, 0.7158], ["O", 0.3411, 0.3363, 0.484], ["O", 0.5335, 0.9239, 0.4945], ["O", 0.3165, 0.6256, 0.3987], ["O", 0.6456, 0.1233, 0.0966], ["Si", 0.6068, 0.9862, 0.3904], ["Hf", 0.7235, 0.0222, 0.9719], ["O", 0.9045, 0.2917, 0.3637], ["Hf", 0.2451, 0.9386, 0.7577], ["O", 0.1548, 0.6107, 0.5671], ["O", 0.6438, 0.3449, 0.4585], ["Si", 0.0632, 0.5171, 0.6182], ["Si", 0.6241, 0.4621, 0.3798], ["O", 0.5666, 0.5382, 0.8215], ["Hf", 0.8103, 0.8843, 0.5245], ["O", 0.6558, 0.118, 0.4215], ["O", 0.9384, 0.0029, 0.5855], ["O", 0.3608, 0.5343, 0.1445], ["Hf", 0.1538, 0.2535, 0.7536], ["Hf", 0.2045, 0.792, 0.0129], ["Hf", 0.7148, 0.7815, 0.1645], ["O", 0.6569, 0.4291, 0.2373], ["O", 0.3803, 0.806, 0.0869], ["O", 0.3249, 0.2646, 0.7364], ["Hf", 0.2324, 0.9636, 0.2736], ["O", 0.9521, 0.4876, 0.5227], ["O", 0.6951, 0.7751, 0.6062], ["O", 0.8586, 0.6903, 0.8464], ["Hf", 0.8822, 0.6193, 0.4022], ["O", 0.748, 0.6409, 0.0705], ["O", 0.1157, 0.3822, 0.6219], ["O", 0.2619, 0.0557, 0.4328], ["Si", 0.5261, 0.4189, 0.8952], ["O", 0.9159, 0.7485, 0.5148], ["Hf", 0.3904, 0.6945, 0.2353], ["O", 0.1028, 0.1559, 0.9038], ["O", 0.2375, 0.1422, 0.2312], ["Hf", 0.4502, 0.9324, 0.9764], ["O", 0.8682, 0.4567, 0.9179], ["O", 0.1069, 0.8708, 0.8632], ["O", 0.1917, 0.9648, 0.092], ["Si", 0.8782, 0.5528, 0.8075], ["Hf", 0.9978, 0.3523, 0.2265], ["Hf", 0.2317, 0.4588, 0.0119], ["Hf", 0.9515, 0.302, 0.5285], ["O", 0.3404, 0.8213, 0.8686], ["O", 0.4071, 0.9889, 0.6882], ["O", 0.7279, 0.906, 0.3653], ["Si", 0.6553, 0.219, 0.523], ["O", 0.3256, 0.8324, 0.3411], ["Hf", 0.5649, 0.9067, 0.6668], ["Hf", 0.3688, 0.5036, 0.5168], ["O", 0.5643, 0.7206, 0.2344], ["O", 0.8333, 0.9013, 0.0509], ["O", 0.7162, 0.0013, 0.6369], ["O", 0.863, 0.3191, 0.0952], ["O", 0.8678, 0.7319, 0.2573], ["O", 0.715, 0.5664, 0.4186], ["O", 0.3215, 0.3095, 0.0695], ["O", 0.8259, 0.1665, 0.8954], ["Hf", 0.1133, 0.0109, 0.5256], ["Hf", 0.9328, 0.8318, 0.9117], ["O", 0.1429, 0.363, 0.3227], ["O", 0.0265, 0.7451, 0.0364], ["O", 0.5212, 0.7457, 0.7443], ["O", 0.4825, 0.4792, 0.344], ["O", 0.3268, 0.0602, 0.89], ["O", 0.2406, 0.6279, 0.9366], ["Hf", 0.6371, 0.6158, 0.6674], ["Si", 0.5263, 0.1127, 0.1763], ["O", 0.3412, 0.5694, 0.6825], ["O", 0.895, 0.5091, 0.2316], ["O", 0.3888, 0.4639, 0.9066], ["O", 0.7813, 0.5244, 0.7053], ["O", 0.5467, 0.2867, 0.8517], ["O", 0.0881, 0.4915, 0.115], ["Hf", 0.7633, 0.4686, 0.095], ["O", 0.1944, 0.7201, 0.1817], ["O", 0.0613, 0.6414, 0.3564], ["Hf", 0.2367, 0.2348, 0.3905], ["O", 0.1222, 0.3769, 0.8905], ["Hf", 0.3919, 0.6342, 0.8267], ["O", 0.0853, 0.1889, 0.4858], ["O", 0.0699, 0.242, 0.0986], ["O", 0.009, 0.5506, 0.7459], ["O", 0.538, 0.5322, 0.5557], ["O", 0.1639, 0.0789, 0.686], ["Hf", 0.4736, 0.3976, 0.1751], ["Hf", 0.1836, 0.7392, 0.4448], ["Hf", 0.0264, 0.6463, 0.1816], ["Hf", 0.8477, 0.1012, 0.7198], ["O", 0.8369, 0.9548, 0.8264], ["Hf", 0.4565, 0.1595, 0.7637], ["O", 0.0983, 0.9006, 0.3737], ["O", 0.5566, 0.1905, 0.6219], ["O", 0.5869, 0.4257, 0.029], ["O", 0.4173, 0.0675, 0.0903], ["O", 0.611, 0.8855, 0.0393], ["Hf", 0.9642, 0.2789, 0.9506], ["O", 0.7888, 0.2249, 0.5862], ["Hf", 0.2266, 0.1464, 0.0466], ["O", 0.4852, 0.2337, 0.2402], ["O", 0.1931, 0.8596, 0.5963]]}, "structure_after_r2scan": {"lattice_angstrom": [[11.19, -0.198, 0.046], [-0.198, 11.203, -0.215], [0.046, -0.215, 11.248]], "sites_fractional": [["O", 0.5799, 0.0102, 0.8497], ["O", 0.5243, 0.0035, 0.2692], ["O", 0.9714, 0.2337, 0.7171], ["O", 0.3364, 0.3395, 0.4902], ["O", 0.5364, 0.9149, 0.4899], ["O", 0.3245, 0.6338, 0.3964], ["O", 0.6485, 0.1242, 0.1024], ["Si", 0.6033, 0.9826, 0.385], ["Hf", 0.7251, 0.0205, 0.9739], ["O", 0.9091, 0.292, 0.3654], ["Hf", 0.2423, 0.9369, 0.7548], ["O", 0.166, 0.6081, 0.5615], ["O", 0.641, 0.3407, 0.462], ["Si", 0.0689, 0.5214, 0.6206], ["Si", 0.6222, 0.4563, 0.3853], ["O", 0.5713, 0.5398, 0.8255], ["Hf", 0.807, 0.8824, 0.5128], ["O", 0.661, 0.1132, 0.4215], ["O", 0.9363, 0.0038, 0.5786], ["O", 0.3592, 0.5371, 0.1518], ["Hf", 0.1575, 0.2562, 0.7517], ["Hf", 0.1971, 0.7899, 0.0051], ["Hf", 0.7219, 0.7881, 0.1697], ["O", 0.656, 0.4275, 0.2412], ["O", 0.3776, 0.8059, 0.0833], ["O", 0.3303, 0.2644, 0.7404], ["Hf", 0.226, 0.9561, 0.2639], ["O", 0.9578, 0.4892, 0.5244], ["O", 0.6933, 0.7723, 0.5982], ["O", 0.8407, 0.6863, 0.8397], ["Hf", 0.8853, 0.6138, 0.4087], ["O", 0.7614, 0.6418, 0.0788], ["O", 0.1156, 0.3863, 0.627], ["O", 0.261, 0.0567, 0.4257], ["Si", 0.5281, 0.4219, 0.8984], ["O", 0.9161, 0.7521, 0.518], ["Hf", 0.3925, 0.7042, 0.2325], ["O", 0.1046, 0.158, 0.8996], ["O", 0.2277, 0.1364, 0.2265], ["Hf", 0.4507, 0.9305, 0.973], ["O", 0.8699, 0.4572, 0.9154], ["O", 0.1015, 0.865, 0.8573], ["O", 0.1901, 0.9639, 0.0792], ["Si", 0.8754, 0.5489, 0.8044], ["Hf", 0.001, 0.3567, 0.2278], ["Hf", 0.2322, 0.4594, 0.0189], ["Hf", 0.9527, 0.302, 0.5311], ["O", 0.3348, 0.8199, 0.8642], ["O", 0.4082, 0.9818, 0.6867], ["O", 0.7232, 0.9039, 0.3491], ["Si", 0.6564, 0.2166, 0.525], ["O", 0.3265, 0.8402, 0.3401], ["Hf", 0.5648, 0.9011, 0.6649], ["Hf", 0.3623, 0.5103, 0.517], ["O", 0.5663, 0.7224, 0.2311], ["O", 0.8358, 0.9027, 0.0518], ["O", 0.7167, 0.9976, 0.6333], ["O", 0.8654, 0.3232, 0.0943], ["O", 0.8683, 0.7363, 0.2691], ["O", 0.7151, 0.5625, 0.4302], ["O", 0.3235, 0.3103, 0.0715], ["O", 0.8258, 0.1654, 0.896], ["Hf", 0.1144, 0.0118, 0.5222], ["Hf", 0.9274, 0.8274, 0.9078], ["O", 0.1506, 0.3632, 0.319], ["O", 0.0188, 0.7354, 0.0264], ["O", 0.5278, 0.7444, 0.7504], ["O", 0.481, 0.4741, 0.3517], ["O", 0.3287, 0.0606, 0.8872], ["O", 0.2435, 0.6236, 0.9439], ["Hf", 0.6451, 0.6139, 0.67], ["Si", 0.525, 0.1146, 0.1786], ["O", 0.336, 0.5655, 0.6906], ["O", 0.8922, 0.5101, 0.2383], ["O", 0.3905, 0.4633, 0.9113], ["O", 0.7823, 0.5095, 0.6993], ["O", 0.5511, 0.2884, 0.8543], ["O", 0.0873, 0.4986, 0.1208], ["Hf", 0.7641, 0.4682, 0.0995], ["O", 0.1823, 0.7446, 0.1836], ["O", 0.0626, 0.6389, 0.3552], ["Hf", 0.2375, 0.2345, 0.3871], ["O", 0.1241, 0.3807, 0.8897], ["Hf", 0.3958, 0.6324, 0.8313], ["O", 0.0872, 0.19, 0.487], ["O", 0.0713, 0.2471, 0.0958], ["O", 0.0106, 0.5628, 0.7466], ["O", 0.5319, 0.5342, 0.5652], ["O", 0.1672, 0.0775, 0.6849], ["Hf", 0.4698, 0.3997, 0.1786], ["Hf", 0.1874, 0.7416, 0.4408], ["Hf", 0.0176, 0.6549, 0.1821], ["Hf", 0.8473, 0.0983, 0.7191], ["O", 0.8375, 0.9514, 0.8254], ["Hf", 0.4567, 0.158, 0.7663], ["O", 0.0943, 0.8966, 0.3715], ["O", 0.5571, 0.1836, 0.6226], ["O", 0.5857, 0.432, 0.0338], ["O", 0.4179, 0.0679, 0.0878], ["O", 0.6104, 0.8847, 0.039], ["Hf", 0.9656, 0.2822, 0.9483], ["O", 0.7895, 0.2251, 0.5891], ["Hf", 0.2251, 0.1458, 0.0438], ["O", 0.4806, 0.2361, 0.2433], ["O", 0.1901, 0.86, 0.5913]]}, "run_times": ["r²SCAN and HSE06 on the channel's crystal in our DFT code (8 atoms): 8 s on 16 vCPUs (Intel Xeon).", "melt, quench and vibrations of the glass with PET-MAD, 6 runs (105 atoms): 2,193 to 2,435 s each on 4 vCPUs (AMD EPYC).", "r²SCAN relaxation of the glass in our DFT code, 6 runs (105 atoms): 224 to 977 s each on 16 vCPUs (AMD EPYC, Intel Xeon).", "levels of the glass in our DFT code, once with HSE06 and twice with dielectric-dependent PBE0, 6 runs (105 atoms): 405 to 776 s each on 16 vCPUs (AMD EPYC, Intel Xeon).", "melt and quench of the insulator on the channel with PET-MAD, 10 runs (270 atoms): 1,029 to 2,276 s each on 16 vCPUs (AMD EPYC).", "r²SCAN relaxation of the stack in our DFT code, 10 runs (366 atoms): 193 to 1,001 s each on 16 vCPUs (AMD EPYC, Intel Xeon)."]}